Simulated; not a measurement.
{"formula": "Ge3N4", "space_group": "Fd-3m", "property": "the gap and the moments in a hybrid functional", "method": {"name": "a hybrid functional, starting from the crystal as relaxed in r²SCAN", "program": "dft", "settings": {"hybrid": "r2SCAN0"}, "run_in": "r²SCAN0", "as_run": ["The DFT code calculated the crystal as relaxed in r²SCAN, with no atom moved, in r²SCAN0, which has 25% exact exchange at every range, with the rest of exchange and correlation from r²SCAN."], "in_general": "Bands and any moments are made self-consistent in the hybrid from the ground state's magnetic order, with atoms held and without spin–orbit coupling. The less a crystal screens, the more exact exchange it needs. In our tests against 125 nonmagnetic solids' measured gaps, HSE06 was mostly nearer where PBE0 gave under 5 eV, which averaged 0.5 too wide. PBE0 was nearer above. Beyond 6.5 eV both fell short. The DFT code gives the levels and the moments, and our own scripts find the band edges among them."}, "notes": ["The DFT code calculated the crystal as relaxed in r²SCAN, with no atom moved, in r²SCAN0, which has 25% exact exchange at every range, with the rest of exchange and correlation from r²SCAN."], "structure": {"origin_choice": 2, "cell": {"a": 8.215}, "sites": [["Ge", "8a", 0.125, 0.125, 0.125], ["Ge", "16d", 0.5, 0.5, 0.5], ["N", "32e", 0.2581, 0.2581, 0.2581]], "relaxed_in": "r²SCAN", "starting_structure": "a calculated one from the Materials Project"}, "values": {"band_gap_by_r²SCAN0_in_eV": 4.46}, "notes_on_the_results": {"notes": ["Band gap (r²SCAN0): 4.46 eV, indirect, from a point near k = (0.56, 0.56, 0) to Γ. The least direct gap is 4.52 eV, at Γ. r²SCAN's own gap is 2.68 eV, and its least direct gap is 2.71 eV. Here k is in the reciprocal axes of the conventional cell."]}, "run_times": {"this_calculation": ["r²SCAN0 single point with band energies (14 atoms, 4×4×4 k-mesh, bands at 1 k-point): 21 s on 16 vCPUs (Intel Xeon)."]}}